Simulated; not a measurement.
{"fragment": "SiH2CH3", "formula": "SiCH5", "covered_by": "Si*, 16 in the cell, or 13.7 a nm²", "face": "CoSi(100)", "about": "Part of a network of reactions for the thermal atomic layer deposition of CoSi on itself. The slab was cut from the crystal at rev-vdW-DF2's lattice (a = 4.419 Å), and is 7.5 Å thick, with its lowest 50% of atoms held and Co and Si outermost. In rev-vdW-DF2 it had the lowest surface energy, by only 1 to 3%, of 29 endings of 6 low-index faces that aren't polar, each in its smallest cell, at chemical potentials midway between those of the film's equilibria with its two neighbouring solids. In rev-vdW-DF2's tests of this slab with Cl, CO and an adatom, a finer k-mesh than the energies' moved an energy of adsorption by up to 0.008 eV (0.5%), a wider cell (where the site was the same) by 0.005 eV (0.3%), and more held layers by 0.01 eV (0.7%), where the percentages are of those energies' mean size. The clean slab has no moment in rev-vdW-DF2, but r²SCAN+rVV10 has a magnetic state that is 20 meV an atom lower, which isn't used.", "method": "Plane-wave PAW DFT in our DFT code. rev-vdW-DF2 made the structures and vibrations, from starts that learned potentials proposed, and r²SCAN+rVV10, optB88-vdW and RPBE are single points on those structures. optB88-vdW is close kin to rev-vdW-DF2, so their agreement shows little. RPBE has no dispersion, so it binds large fragments too weakly, to the slab and to each other. A star marks what is adsorbed. Energies are electronic, with no zero-point energy unless they say so. PET-MAD ran with D3 dispersion. The slab is Co48Si48, with its lowest 48 atoms held, in a cell of 1.17 nm² by 27.5 Å, with a dipole correction. Its k-mesh is 2×2 shifted for structures and 3×3 for energies, which are extrapolated from a Gaussian smearing of 0.2 eV. Each energy had a search for lower electronic states. rev-vdW-DF2's also tested for a magnet, and the other methods have spin only where it found one. In a bond or a structure the slab's atoms are marked (s) and the layer's (l), and z is from the slab's highest atom under the layer alone. Atoms count as bonded within 1.22 times the sum of their covalent radii plus 0.1 Å, and hollows of different stacking aren't told apart. Wavenumbers are with the slab held still, so by the reduced mass the stretch of a bond to one of its atoms is too low, by up to about half where that atom is much the lighter. The layer is held still too, so the stretch of a heavy atom's bond to one of its light atoms can be several times too low. The layer serves as the surface. Its atoms stay near their places in the lowest arrangement found in which all touch the slab, and none of the slab's moves by over about 1.8 Å. Each energy is taken against that layer alone. Whatever the equation names is added to the whole layer. Whether such a layer would form, or last at a process's temperature, isn't tested here.", "the_layer_alone_in_rev-vdW-DF2": {"copies_by_their_bonds": {"Si to 1 Co and 1 Si": 6, "Si to 2 Co and 1 Si": 3, "Si to 1 Co": 2, "Si to 2 Co and 2 Si": 2, "Si to 1 Si": 2, "Si to 2 Co and 3 Si": 1}, "contacts_of_bonding_length_between_copies": {"Si–Si": 22}}, "known_errors": ["Against 9 binding energies of H, O and small molecules on Ru, Rh and Ir, derived from measurements, the mean absolute error was 0.33 eV (29% of the mean size) in rev-vdW-DF2, 0.49 (43%) in r²SCAN+rVV10, 0.33 (29%) in optB88-vdW and 0.29 (25%) in RPBE. In rev-vdW-DF2, all of them were too strong. RPBE's error is mostly that of NH₃ and two alkanes, which it binds too weakly or not at all. In rev-vdW-DF2, 7 differences between them of over 0.2 eV (0.61 on average) were 25% off, and 100% had the right sign. So rev-vdW-DF2 missed our pass mark (0.2 eV and 25%, with differences under 50% off and 85% right in sign). Trends between faces are barely tested. No measured case had a halogen, a precursor or a large ligand, or was on Mo or a compound.", "That check is of clean faces. Among spectators only two values were checked, water's binding among O on Ru and CO's barrier to burning among O on Rh (with 0.44 of a layer, against the measured 0.5), and the mean absolute error was 0.18 eV (20% of the mean size) in rev-vdW-DF2, 0.33 (37%) in r²SCAN+rVV10, 0.18 (21%) in optB88-vdW and 0.27 (30%) in RPBE. These are too few for a pass.", "A lower arrangement may exist. A fragment that is no step's reactant has seldom had such a start.", "Of 161 random states and tops on covered faces, a search twice as long from another seed found one lower by over 0.1 eV for 29 (18%), by 1.12 eV at most, and only a higher one for 25. It found one for 1 of the 2 that had none.", "In 14 random cases with no spin in the narrower cells, VASP's r²SCAN+rVV10 gave the saddles' heights over their two ends within 0.008 eV of this program's on average (1.0% of their mean size), and 0.04 eV at worst."], "search": "The learned potential PET-MAD relaxed 40 starts, and then 16 changes to the lowest. Another learned potential relaxed the lowest again, with more starts. DFT relaxed 4 of the proposed structures.", "reaction": "CH4(g) + SiH4(g) → SiH2CH3* + 1.5 H2(g)", "its_energy_eV": {"covered": {"rev-vdW-DF2": -0.6, "r²SCAN+rVV10": -0.6, "optB88-vdW": -0.67, "RPBE": -0.25, "range": "0.42 eV, 79% of their mean size (0.07 eV without RPBE)", "signs": "agree"}, "clean": {"rev-vdW-DF2": -1.02, "r²SCAN+rVV10": -1.25, "optB88-vdW": -0.86, "RPBE": -0.24}}, "rise_from_the_clean_face_eV": {"rev-vdW-DF2": 0.42, "r²SCAN+rVV10": 0.65, "optB88-vdW": 0.19, "RPBE": 0.0, "range": "0.65 eV, 206% of their mean size (0.46 eV without RPBE)", "signs": "too near zero to tell"}, "in_rev-vdW-DF2": {"bonded": "Si to 1 Si", "bonded_on_the_clean_face": "Si to 2 Co and 2 Si; H to 1 Co", "bonds_to_the_slab_Å": {"Si5–Si(l)": [2.35]}, "own_bonds_Å": {"C1–H2": 1.1, "C1–H3": 1.1, "C1–H4": 1.1, "C1–Si5": 1.88, "Si5–H6": 1.5, "Si5–H7": 1.5}, "bader_charge_e": 0.15, "bader_charges_e": {"C1": -0.71, "H2": 0.02, "H3": 0.02, "H4": 0.02, "Si5": 2.11, "H6": -0.65, "H7": -0.65}, "work_function_eV": {"the_layer_alone": 4.54, "with_it": 4.4}, "wavenumbers_cm-1": "18 43 67 144 159 284 425 581 650 685 842 862 909 1238 1406 1408 2128 2135 2942 3019 3023", "structure_Å": "C1 0.00 0.00 5.55; H2 -0.17 -0.01 6.64; H3 0.12 1.04 5.23; H4 -0.89 -0.40 5.05; Si5 1.52 -1.02 5.11; H6 1.34 -2.45 5.50; H7 2.74 -0.49 5.79; Si(l) 1.85 -0.88 2.78"}, "run_times": ["a search for a fragment's layers with the learned potential PET-MAD (120 atoms): 4,148 s on 16 vCPUs (AMD EPYC).", "anneals by molecular dynamics, and relaxations with a learned potential, and not DFT (112 atoms): 157 s on one shared H100.", "relaxations with a learned potential, and not DFT, 2 runs (112 to 119 atoms): 2 to 17 s each on one shared H100.", "rev-vdW-DF2 relaxation of a slab in our DFT code, 9 runs (112 to 119 atoms): 84 to 886 s each on 16 vCPUs (AMD EPYC, Intel Xeon).", "rev-vdW-DF2 single point on a slab in our DFT code, with a search for lower electronic states, 4 runs (112 to 119 atoms): 28 to 774 s each on 16 vCPUs (AMD EPYC, Intel Xeon).", "a search for a fragment's poses with the learned potential PET-MAD (119 atoms): 289 s on 16 vCPUs (Intel Xeon).", "r²SCAN+rVV10 single point on a slab in our DFT code, with a search for lower electronic states, 2 runs (112 to 119 atoms): 156 to 271 s each on 16 vCPUs (AMD EPYC, Intel Xeon).", "optB88-vdW single point on a slab in our DFT code, with a search for lower electronic states, 2 runs (112 to 119 atoms): 52 to 59 s each on 16 vCPUs (AMD EPYC).", "RPBE single point on a slab in our DFT code, with a search for lower electronic states, 2 runs (112 to 119 atoms): 79 to 97 s each on 16 vCPUs (AMD EPYC, Intel Xeon).", "rev-vdW-DF2 force constants of an adsorbate by finite differences in our DFT code, 2 runs (119 atoms): 239 to 564 s each on 16 vCPUs (AMD EPYC)."]}